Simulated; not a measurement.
{"material": "amorphous As₂₅In₅Se₇₀", "family": "selector and phase-change alloys", "design": {"base": "Se", "second": "As", "second_percent": 25, "third": "In", "third_percent": 5, "fourth": null, "fourth_percent": 0}, "nominal_atomic_percent": {"As": 25.0, "In": 5.0, "Se": 70.0}, "method": "One cell of this glass, which learned potentials quenched from the melt and DFT then relaxed. One cell's values scatter about the glass's. The melts were cooled under a load, which was chosen to bring six trial glasses near their measured densities. So fast a quench leaves more disorder than a real glass has, and the composition may really crystallise or unmix. VASP then calculated the cells in r²SCAN+rVV10 at one k-point, without spin. A cell counts as relaxed if no force is over 0.15 eV/Å. A learned potential proposes how the ions follow a strain or a field, and directions in which it slides are pinned. That can leave one cell's modulus a fifth too high. The moduli are Voigt's averages, an upper bound. Neighbours are counted within 0.4 Å of the sum of their covalent radii but not across four-membered rings, and their means are over the atoms. The mean bond length averages each kind of bond's median. The formation energy is from the elements' crystals and molecules, whose runs had their own cutoff and k-meshes, with no correction. The electrons' responses are plain r²SCAN's. The spectrum is of independent electrons on a finer mesh, with the empty bands raised by HSE06's shift. Tauc's line is fitted where α is 100,000 to 400,000 per cm. The index is at 1550 nm, from that spectrum alone. The index leaves out the defects' absorption, below the Tauc gap or under 0.25 eV in r²SCAN. A nearly gapless cell's index can be a fifth from the others'.", "check_against_measurements": {"summary": "Against measurements on chalcogenide films and glasses, this method's mean error, and its root-mean-square error in a change, were: density 3% low and 4% (32 cases, and 1 with no value); Young's modulus 14% low and 20% (32 cases); index 7% high and 11% (18 cases); dielectric constant κ 4% high and 24% (8 cases, and 2 with no value); Tauc gap 22% low and 29% (27 cases). Over amorphous materials of all sorts, they were 1% high and 2% for 50 bond lengths, and 1% high and 13% for 53 coordination numbers. Between like materials the Tauc gap did no better than predicting no change. There were too few cases to judge dielectric constant κ. No formation energy or thermal conductivity was compared.", "properties": {"density": {"bar": "met", "least_change_taken_as_resolved": "10%"}, "Young's modulus": {"bar": "missed, with an error in a change of 20%, against a bar of 13% and 44% for predicting no change", "least_change_taken_as_resolved": "22%"}, "refractive index": {"bar": "missed, with an error in a change of 11%, against a bar of 3.5% and 22% for predicting no change", "least_change_taken_as_resolved": "13%"}, "mean bond length": {"bar": "missed, with an error in a change of 2.7% among films, against a bar of 2% and 22% for predicting no change", "least_change_taken_as_resolved": "4%"}, "mean coordination number": {"bar": "missed, with an error in a change of 13% (15% among films), against a bar of 10% and 69% for predicting no change", "least_change_taken_as_resolved": "17%"}}, "failed": {"Tauc gap, between like materials": "an error in a change of 29%, against a bar of 9% and 24% for predicting no change"}}, "atoms_in_the_cell": {"As": 25, "In": 5, "Se": 70}, "density_g_per_cm3": 4.49, "youngs_modulus_gpa": 16.302, "mean_coordination": 2.4, "mean_bond_length_angstrom": 2.454, "formation_energy_ev_per_atom": -0.069, "bulk_modulus_gpa": 12.487, "shear_modulus_gpa": 6.356, "failures": [], "structure_from_the_learned_potential": {"cubic_cell_side_angstrom": 14.324, "positions_angstrom": {"As": [[4.797, 7.661, 0.653], [4.784, 3.111, 5.314], [8.964, 4.195, 10.929], [9.193, 10.264, 8.083], [6.4, 6.154, 4.269], [3.388, 13.834, 7.365], [12.628, 3.924, 5.258], [0.877, 10.374, 5.277], [12.918, 12.869, 13.058], [5.38, 10.437, 12.483], [1.676, 3.366, 12.961], [1.662, 3.959, 6.361], [7.33, 12.659, 3.0], [10.933, 8.585, 5.567], [4.633, 2.067, 9.298], [10.666, 0.919, 0.733], [13.277, 4.992, 1.774], [8.598, 2.15, 8.324], [5.867, 13.759, 14.259], [2.4, 8.751, 12.263], [9.677, 12.619, 11.517], [2.427, 12.627, 10.672], [12.585, 9.602, 9.369], [3.433, 8.7, 3.514], [2.031, 2.937, 3.026]], "In": [[5.836, 11.658, 8.797], [12.673, 10.709, 2.592], [13.764, 14.25, 2.602], [11.164, 1.302, 11.332], [4.254, 14.124, 3.666]], "Se": [[0.089, 5.583, 5.612], [11.646, 13.309, 10.265], [3.436, 5.079, 5.113], [10.348, 9.79, 10.182], [11.322, 3.78, 10.777], [7.476, 7.372, 6.07], [10.799, 12.026, 13.675], [1.372, 13.46, 8.65], [4.519, 8.046, 9.326], [13.93, 8.867, 3.93], [6.358, 1.231, 7.858], [1.478, 1.131, 1.585], [14.05, 12.223, 0.849], [8.249, 4.478, 8.403], [4.188, 8.539, 5.8], [2.431, 4.715, 1.369], [10.744, 14.264, 6.948], [6.499, 9.254, 9.672], [11.871, 3.863, 7.563], [3.647, 4.636, 12.373], [8.855, 0.474, 12.161], [10.035, 10.598, 2.733], [2.238, 0.024, 5.312], [4.905, 2.728, 12.949], [0.319, 5.26, 12.441], [6.987, 11.639, 13.835], [9.164, 6.569, 11.181], [12.764, 4.639, 13.72], [4.12, 11.61, 6.889], [8.698, 8.892, 4.659], [10.861, 5.193, 4.396], [4.728, 13.262, 10.606], [13.475, 2.242, 8.108], [6.218, 2.327, 11.085], [0.893, 6.396, 1.861], [9.463, 6.496, 13.564], [10.129, 3.264, 0.768], [4.576, 4.373, 8.456], [6.485, 13.768, 4.908], [7.884, 6.369, 2.384], [2.281, 4.808, 8.593], [6.242, 8.26, 13.181], [3.242, 10.505, 13.702], [9.334, 1.617, 6.067], [10.363, 7.199, 7.478], [12.944, 0.545, 6.495], [12.288, 8.46, 0.546], [6.995, 3.931, 4.995], [10.105, 8.699, 14.032], [7.494, 0.251, 1.492], [4.416, 2.431, 2.921], [1.332, 1.976, 10.966], [5.524, 9.133, 2.423], [13.361, 12.535, 4.455], [1.954, 8.346, 6.424], [2.591, 10.948, 3.665], [12.717, 0.989, 13.561], [8.382, 3.553, 13.62], [9.583, 12.631, 3.835], [4.15, 12.894, 1.383], [6.055, 5.603, 1.152], [0.257, 9.798, 12.457], [11.7, 1.475, 2.807], [11.719, 6.707, 2.401], [11.172, 10.729, 6.744], [2.771, 9.468, 9.962], [8.315, 12.478, 8.512], [12.55, 7.421, 8.283], [1.619, 14.309, 12.229], [13.303, 8.236, 11.252]]}}, "structure_relaxed_by_dft": {"cubic_cell_side_angstrom": 14.34, "positions_angstrom": {"As": [[4.54, 7.585, 0.513], [5.047, 2.955, 5.454], [9.518, 4.309, 11.014], [9.042, 10.287, 7.993], [6.261, 6.126, 4.332], [3.56, 13.775, 7.248], [12.965, 4.031, 5.108], [0.625, 11.12, 5.069], [13.094, 12.789, 12.97], [5.268, 10.45, 12.404], [1.864, 3.482, 13.141], [1.96, 4.14, 6.938], [7.349, 12.689, 2.991], [10.696, 8.501, 5.547], [4.773, 2.094, 9.49], [10.631, 0.72, 0.442], [13.02, 4.914, 1.665], [8.721, 1.838, 8.556], [6.028, 13.767, 14.123], [2.288, 8.789, 12.132], [9.787, 12.428, 11.463], [2.421, 12.767, 10.65], [12.369, 9.33, 9.344], [2.525, 9.142, 2.764], [2.107, 3.008, 3.321]], "In": [[5.83, 11.675, 8.803], [12.58, 10.634, 2.376], [13.736, 14.314, 2.494], [11.354, 1.044, 11.211], [4.242, 14.211, 3.507]], "Se": [[0.492, 6.034, 6.478], [11.806, 13.039, 10.211], [3.724, 4.984, 5.546], [10.122, 9.685, 10.124], [11.688, 3.528, 10.595], [7.039, 7.59, 6.088], [10.97, 11.916, 13.61], [1.533, 13.7, 8.596], [4.515, 8.14, 9.244], [13.959, 9.171, 4.066], [6.459, 1.193, 7.994], [1.522, 1.258, 1.785], [14.138, 12.222, 0.851], [8.313, 4.229, 8.951], [3.387, 8.14, 4.809], [2.396, 4.844, 1.751], [10.894, 14.227, 6.987], [6.515, 9.297, 9.764], [12.285, 3.835, 7.355], [3.993, 4.605, 12.829], [9.03, 0.338, 12.08], [9.962, 10.577, 2.713], [2.29, 0.062, 5.282], [5.024, 2.511, 13.22], [0.675, 5.533, 12.696], [6.945, 11.525, 13.812], [9.573, 6.641, 11.243], [12.966, 4.819, 13.558], [4.095, 11.473, 6.876], [8.461, 8.922, 4.682], [11.051, 5.016, 4.467], [4.753, 13.322, 10.604], [13.688, 2.101, 8.177], [6.321, 2.1, 11.334], [0.582, 6.207, 2.3], [9.312, 6.654, 13.661], [10.197, 3.152, 0.285], [4.96, 4.478, 8.967], [6.453, 13.877, 4.835], [7.653, 6.701, 2.446], [2.679, 4.964, 9.107], [6.04, 8.248, 13.104], [3.074, 10.542, 13.607], [9.447, 1.627, 6.27], [9.924, 7.17, 7.426], [13.105, 0.474, 6.511], [12.323, 8.426, 0.547], [7.173, 3.984, 5.159], [10.062, 8.769, 14.087], [7.607, 0.22, 1.407], [4.503, 2.559, 3.041], [1.587, 2.202, 11.056], [4.941, 9.148, 2.302], [13.112, 12.589, 4.394], [1.85, 7.989, 6.583], [2.381, 11.475, 3.423], [12.814, 0.877, 13.487], [8.454, 3.491, 13.125], [9.552, 12.56, 3.924], [4.154, 13.112, 1.151], [6.014, 5.691, 1.086], [0.115, 9.818, 12.281], [11.554, 1.393, 2.595], [11.714, 6.855, 2.33], [11.092, 10.608, 6.716], [2.78, 9.579, 9.871], [8.304, 12.539, 8.429], [12.095, 7.121, 8.328], [1.615, 0.115, 12.223], [13.064, 8.164, 11.363]]}}, "run_times": ["melt and quench on a learned NEP in LAMMPS, and an anneal on PET-MAD-S 1.6, 6 runs (100 atoms): 1,077 to 1,416 s each on 4 vCPUs (AMD EPYC).", "r²SCAN+rVV10 relaxation in VASP, 6 runs (100 atoms): 458 to 2,667 s each on 16 vCPUs (AMD EPYC, Intel Xeon).", "r²SCAN response to a field in VASP, with no result, 3 runs: 102 to 257 s each on 16 vCPUs (AMD EPYC).", "r²SCAN+rVV10 elastic constants in VASP, 6 runs (100 atoms): 672 to 1,582 s each on 16 vCPUs (AMD EPYC, Intel Xeon).", "HSE06 levels in VASP, 4 runs (100 atoms): 213 to 407 s each on 16 vCPUs (AMD EPYC).", "r²SCAN optical spectrum in VASP, 4 runs (100 atoms): 475 to 1,407 s each on 16 vCPUs (AMD EPYC, Intel Xeon).", "r²SCAN response to a field in VASP (100 atoms): 1,444 s on 16 vCPUs (AMD EPYC).", "r²SCAN+rVV10 force constants in VASP (100 atoms): 468 s on 16 vCPUs (Intel Xeon)."]}